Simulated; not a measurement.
{"formula": "Li2Te2O5", "space_group": "P2_1/c", "property": "one free layer's structure and bands, and the energy to peel it off the crystal", "method": {"name": "r²SCAN+rVV10, with HSE06 for the gap that is marked so", "program": "dft", "known_error": "In our tests its exfoliation energies lay within the wide scatter of measurements for three crystals and 35% under the one measurement for a fourth, the gaps of 11 monolayers were on average a fifth narrower than tunnelling spectra give on a substrate (which itself narrows them), and the ionisation energies of three dichalcogenides were within 0.15 eV of the usual values on a substrate, so that with the narrow gaps their affinities came out 0.4 to 0.6 eV too large, while wide-gap BN's ionisation energy was 1.5 eV too small. Those tests were all without HSE06."}, "notes": ["The layer's other figures leave out spin–orbit coupling.", "The shortest contact between the crystal's layers is Te–O.", "The layer was relaxed with about 14 Å of vacuum between its images, keeping its symmetry, and wasn't tested for distortions or unstable vibrations. Its cell is converged to about 0.3% by its stress, with any steps made between relaxations in fixed cells.", "The space group and the ground state are the bulk crystal's, as are the sizes of the errors in the later notes, though their warnings about the method hold for the layer too.", "The remaining notes are on the crystal's structure and ground state.", "The gap in r²SCAN+rVV10 is typically 20 to 30% too narrow, by our tests."], "caution": "Some of these results are doubtful; see the notes after them.", "structure": {"free_layer": {"layer_group_in_its_standard_setting": "p2_1/b11", "cell": {"a": 4.753, "b": 12.074, "gamma": 90.0}, "columns": ["element", "x", "y", "height_Å"], "atoms": [["Li", 0.1854, 0.7902, -0.655], ["Li", 0.3146, 0.2902, -0.655], ["Li", 0.7052, 0.4537, -0.644], ["Li", 0.7948, 0.9537, -0.644], ["Li", 0.2052, 0.0463, 0.644], ["Li", 0.2948, 0.5463, 0.644], ["Li", 0.6854, 0.7098, 0.655], ["Li", 0.8146, 0.2098, 0.655], ["Te", 0.6715, 0.7335, -2.624], ["Te", 0.8285, 0.2335, -2.624], ["Te", 0.1792, 0.5091, -2.622], ["Te", 0.3208, 0.0091, -2.622], ["Te", 0.6792, 0.9909, 2.622], ["Te", 0.8208, 0.4909, 2.622], ["Te", 0.1715, 0.7665, 2.624], ["Te", 0.3285, 0.2665, 2.624], ["O", 0.0107, 0.3695, -3.267], ["O", 0.4893, 0.8695, -3.267], ["O", 0.6768, 0.0597, -2.052], ["O", 0.8232, 0.5597, -2.052], ["O", 0.178, 0.1801, -1.998], ["O", 0.322, 0.6801, -1.998], ["O", 0.7211, 0.29, -0.976], ["O", 0.7789, 0.79, -0.976], ["O", 0.2138, 0.9538, -0.967], ["O", 0.2862, 0.4538, -0.967], ["O", 0.7138, 0.5462, 0.967], ["O", 0.7862, 0.0462, 0.967], ["O", 0.2211, 0.21, 0.976], ["O", 0.2789, 0.71, 0.976], ["O", 0.678, 0.3199, 1.998], ["O", 0.822, 0.8199, 1.998], ["O", 0.1768, 0.4403, 2.052], ["O", 0.3232, 0.9403, 2.052], ["O", 0.5107, 0.1305, 3.267], ["O", 0.9893, 0.6305, 3.267]], "relaxed_in": "r²SCAN+rVV10"}, "bulk_crystal": {"cell": {"a": 10.273, "b": 4.66, "c": 12.115, "beta": 123.03}, "sites": [["Li", "4e", 0.075, 0.2129, 0.4883], ["Li", "4e", 0.0767, 0.6952, 0.8266], ["Te", "4e", 0.3065, 0.1873, 0.8773], ["Te", "4e", 0.3065, 0.6901, 0.6526], ["O", "4e", 0.1105, 0.2261, 0.3427], ["O", "4e", 0.1125, 0.7156, 0.0069], ["O", "4e", 0.2402, 0.6745, 0.2912], ["O", "4e", 0.244, 0.1769, 0.1726], ["O", "4e", 0.3832, 0.5085, 0.5475]], "relaxed_in": "r²SCAN+rVV10", "starting_structure": "a measured one from the Crystallography Open Database"}}, "values": {"exfoliation_energy_meV_per_Å2": 24.8, "exfoliation_energy_meV_per_atom": 39, "layer_band_gap_eV": 4.17, "layer_gap_is_direct": true, "layer_valence_top_at": "Γ", "layer_conduction_bottom_at": "Γ", "layer_band_gap_hse06_eV": 5.02, "layer_band_gap_with_spin_orbit_eV": 4.12, "layer_ionisation_energy_eV": 6.05, "layer_electron_affinity_eV": 1.88, "layer_magnetic_order": "none", "layer_thickness_between_outermost_nuclei_Å": 6.53, "layer_strain_when_freed_percent": {"least": -0.3, "greatest": 2.0}, "layer_spacing_in_the_crystal_Å": 8.61, "shortest_contact_between_layers_Å": 2.92}, "ground_state": {"method": "r²SCAN+rVV10", "program": "dft", "energy_above_hull_meV_per_atom": 0, "magnetic_order": "none"}, "notes_on_the_results": {"notes": ["Where the edges lie is less sure than the gap, since other valleys may come close.", "In HSE06, by the DFT code, at the same positions and without spin–orbit coupling, the layer's gap is 5.02 eV, direct or nearly so. The crystal's gap in HSE06 is 4.45 eV.", "In the DFT code's r²SCAN+rVV10, the layer's gap is 4.12 eV with spin–orbit coupling and 4.17 eV without."]}, "run_times": {"this_property": ["r²SCAN+rVV10 single point, 20 runs (36 atoms): from 7 s (40 k-points) to 17 s (10 k-points, cell with vacuum) on 16 vCPUs, summing to 4.2 min.", "r²SCAN+rVV10 relaxation in a fixed cell, 4 runs (36 atoms, 10 k-points, cell with vacuum): from 20 s (7 steps) to 30 s (6 steps) on 16 vCPUs, summing to 1.7 min.", "r²SCAN+rVV10 single point with band energies, 4 runs (36 atoms, cell with vacuum): from 26 s (8 k-points, bands at 20 k-points) to 41 s (10 k-points, bands at 48 k-points) on 16 vCPUs (Intel Xeon), summing to 2.2 min.", "HSE06 single point with band energies (36 atoms, 6 k-points, bands at 2 k-points, cell with vacuum): 40 s on 32 vCPUs (Intel Xeon).", "HSE06 single point with band energies (36 atoms, 12 k-points, bands at 1 k-point): 28 s on 16 vCPUs (Intel Xeon).", "r²SCAN+rVV10+SOC single point with band energies (36 atoms, 8 k-points, bands at 14 k-points, cell with vacuum): 84 s on 16 vCPUs (Intel Xeon).", "Together these used 3.0 vCPU-hours."]}}